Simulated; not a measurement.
{"formula": "CaPO3", "space_group": "P2_1/c", "property": "orbital make-up of the electronic states", "method": {"name": "r²SCAN, with Löwdin's projections of the states", "program": "our DFT code", "known_error": "In our tests on 61 crystals, our DFT code and VASP agreed within 0.05 eV on a centre and 1 point on a share nine times in ten, but another choice of orbitals often changes a share by 10 to 60% of itself, and typically moves a centre by 0.1 eV, or by 0.3 for an early metal's d and 0.7 for a metal's p."}, "notes": ["Our DFT code projects the states on free atoms' orbitals, made orthogonal by Löwdin's method, and our own script averages over energy, so counts and shares are approximate.", "A shell's centre is the mean energy of the middle 80% of its filled states, over all its element's atoms, and its marks are the means around their 10% and 90% points. Its count includes its share of the bonds, so a formally empty shell has one too.", "What a shell has below the lowest energy that is counted, as in the 2s bands of N, O and F, is left out, so its count can be short.", "Energies are from the valence-band top, and states are counted down to −12 eV. A shell may have gaps between its marks, so its centre is a mean and needn't be a level. Weight in a distant band can pull a mark far out, and the centre too.", "The shares of the highest filled and the lowest empty state are means over any states that are degenerate with them. Those within 0.3 eV can differ, since a flatter band nearby can outweigh that state.", "The rest of the states lies in shells that aren't named, such as most elements' outer s, or in no orbital, as between the atoms. At the lowest empty state it is so large that the named shells are a poor description. Most metals' empty p shells aren't projected on, so their neighbours' counts and shares take in part of that weight.", "The empty d shell of Ca is projected on for the shares, and not for the counts.", "The d shell of Ca is wide enough to take in part of the neighbours' states, so its weight in the filled states can be too high.", "The remaining notes are on the crystal's structure and ground state.", "The gap in r²SCAN is typically 20 to 30% too narrow, by our tests."], "structure": {"cell": {"a": 5.927, "b": 5.381, "c": 10.55, "beta": 114.09}, "sites": [["Ca", "4e", 0.2104, 0.0534, 0.1851], ["P", "4e", 0.3378, 0.5775, 0.417], ["O", "4e", 0.1836, 0.6944, 0.4877], ["O", "4e", 0.1801, 0.1284, 0.8204], ["O", "4e", 0.443, 0.7523, 0.3398]], "relaxed_in": "r²SCAN", "starting_structure": "a calculated one from the Alexandria database"}, "values": {"filled_shells": {"P 3p": {"electrons_per_atom": 1.5, "centre_eV": -5.14, "lower_mark_eV": -8.9, "upper_mark_eV": -1.9}, "O 2p": {"electrons_per_atom": 5.1, "centre_eV": -2.75, "lower_mark_eV": -5.6, "upper_mark_eV": -0.7}}, "shares_within_0.3_eV_of_the_valence_band_top_percent": {"O 2p": 71, "P 3p": 11, "Ca 3d": 2, "the rest": 16}, "shares_within_0.3_eV_of_the_conduction_band_bottom_percent": {"Ca 3d": 31, "P 3p": 26, "O 2p": 12, "the rest": 31}, "shares_of_the_highest_filled_state_percent": {"O 2p": 72, "P 3p": 12, "Ca 3d": 2, "the rest": 14}, "shares_of_the_lowest_empty_state_percent": {"P 3p": 18, "Ca 3d": 13, "O 2p": 6, "the rest": 63}}, "ground_state": {"method": "r²SCAN", "program": "our DFT code", "energy_above_hull_meV_per_atom": 107, "magnetic_order": "none"}, "run_times": {"this_property": ["Our DFT code, r²SCAN single point with density of states, 2 runs (20 atoms, 75 k-points, 660-point k-mesh for the density of states): 34 to 40 s each on 16 vCPUs (AMD EPYC).", "Of these, the runs added for the analysis of the shells (methods run: r²SCAN) used 11 vCPU-minutes.", "Of these, the runs added for the analysis of the band edges (methods run: r²SCAN) used 9.1 vCPU-minutes.", "A calculation may also rest on runs that weren't added for it."]}}